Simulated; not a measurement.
{"formula": "Bi6O8S", "space_group": "R-3", "property": "refractive index and optical absorption", "method": {"name": "r²SCAN by independent particles, moved to HSE06's gap, without excitons, local fields, phonons or spin–orbit coupling", "program": "dft", "known_error": "In our tests on 54 crystals with direct gaps over 1.2 eV, it missed the refractive index measured below the gap by 3% on average, while Abbe numbers were about a quarter too high, and absorption near the edge was often only half the measured."}, "notes": ["If p, d or f levels of Bi form a band edge, spin–orbit coupling mixes them, which can brighten a weak or forbidden transition, though not one that parity forbids.", "The onsets share the error of HSE06's gap. In our tests on 56 compounds of Tl, Pb or Bi, HSE06 without spin–orbit coupling missed the measured gap by 0.5 eV on average, and was usually too wide.", "Coordinates of k are in the reciprocal axes of the conventional cell.", "The remaining notes are on the crystal's structure and ground state.", "With spin–orbit coupling a gap in r²SCAN is usually too narrow, so it needn't be nearer the real one than the gap without."], "caution": "Some of these results are doubtful; see the notes after them.", "values": {"refractive_index_at_long_wavelengths": 2.46, "electronic_permittivity": 6.03, "refractive_index_at_589_nm": 2.62, "refractive_index_at_589_nm_by_polarisation": {"across c": 2.61, "along c": 2.64}, "birefringence_at_long_wavelengths": 0.018, "birefringence_at_589_nm": 0.036, "abbe_number": 11, "onset_of_direct_absorption_at_1_per_μm_eV": 3.29, "onset_above_band_gap_eV": 0.39, "onset_of_direct_absorption_at_10_per_μm_eV": 3.49, "direct_absorption_at_589_nm_per_μm": 0, "efficiency_of_an_ideal_solar_cell_0.5_μm_thick_by_direct_absorption_percent": 2.2}, "structure": {"cell": {"a": 6.886, "c": 20.486}, "sites": [["Bi", "18f", 0.0004, 0.3203, 0.428], ["O", "6c", 0, 0, 0.404], ["O", "18f", 0.0528, 0.6417, 0.8002], ["S", "3a", 0, 0, 0]], "relaxed_in": "r²SCAN", "starting_structure": "a calculated one from the Alexandria database"}, "ground_state": {"method": "r²SCAN", "program": "dft", "energy_above_hull_meV_per_atom": 26, "magnetic_order": "none"}, "notes_on_the_results": {"notes": ["Every transition is moved up by 0.52 eV, which makes the least direct gap 3.18 eV, as in HSE06. The band gap in HSE06 is 2.90 eV, and without phonons nothing is absorbed between the two.", "The transition across r²SCAN's least direct gap, at the zone-boundary point k = (0.5, 0, 0.5), is weak: its Kane energy 2|p|²/m is 0.20 eV, as a mean over polarisations (0.26 across c and 0.07 along c). The first transition at that point whose mean Kane energy is 1 eV or more lies 0.18 eV higher.", "The polarisations' onsets lie close together: their spread, from where one reaches 1 per μm to where all do, is 0.02 eV.", "Up to 10 eV, the mean ε₂, smoothed, has peaks of 9.5 at 4.4 eV and 7.6 at 5.7 eV.", "Sunlight (AM1.5G) offers 2.4 mA/cm² above the band gap of 2.90 eV, of which a film 500 nm thick on a mirror, with no reflection at its front, absorbs 0.9. With only the radiative loss of a perfect absorber with that gap, a film's efficiency would be 2.2%.", "Spin–orbit coupling, which is left out, narrows the least direct gap by 0.23 eV, and may move the onsets by as much.", "The remaining notes are on the crystal's structure and ground state.", "The crystal's relaxation moved far from the starting structure.", "Without spin–orbit coupling, a wide gap in r²SCAN of an oxide of Bi is typically within about 10% of the measured edge of absorption."]}, "run_times": {"this_property": ["HSE06 single point with band energies (15 atoms, 50 k-points, bands at 2 k-points): 67 s on 16 vCPUs (AMD EPYC).", "r²SCAN single point with independent-particle optics, 2 runs (15 atoms, 4×4×4 k-mesh): 14 s (1 k-point for the optics, 27 empty bands) and 18 min (56 empty bands) on 4 vCPUs (AMD EPYC).", "Together these used 90 vCPU-minutes."]}}